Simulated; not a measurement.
{"formula": "Cs3Pb2MgF9", "space_group": "P-3m1", "property": "refractive index and optical absorption", "method": {"name": "r²SCAN by independent particles, moved to HSE06's gap, without excitons, local fields, phonons or spin–orbit coupling", "program": "dft", "known_error": "In our tests on 54 crystals with direct gaps over 1.2 eV, it missed the refractive index measured below the gap by 3% on average, while Abbe numbers were about a quarter too high, and absorption near the edge was often only half the measured."}, "notes": ["The onsets share the error of HSE06's gap. In our tests on ten halides of Tl or Pb, HSE06 without spin–orbit coupling missed the measured gap by 0.3 eV on average, either way.", "In our tests on five halides of Tl or Pb, HSE06's gap with the coupling was 0.4 to 1.0 eV narrower than the measured one.", "The remaining notes are on the crystal's structure and ground state.", "Without spin–orbit coupling, the gap in r²SCAN of a halide of Tl or Pb is typically about 10% too narrow.", "With spin–orbit coupling a gap in r²SCAN is usually too narrow, so it needn't be nearer the real one than the gap without."], "caution": "Some of these results are doubtful; see the notes after them.", "structure": {"cell": {"a": 6.476, "c": 7.934}, "sites": [["Cs", "1a", 0, 0, 0], ["Cs", "2d", "1/3", "2/3", 0.3345], ["Pb", "2d", "1/3", "2/3", 0.8095], ["Mg", "1b", 0, 0, 0.5], ["F", "3e", 0.5, 0, 0], ["F", "6i", 0.1467, 0.8533, 0.6467]], "relaxed_in": "r²SCAN", "starting_structure": "a calculated one from the Alexandria database"}, "values": {"refractive_index_at_long_wavelengths": 1.65, "electronic_permittivity": 2.74, "refractive_index_at_589_nm": 1.68, "birefringence_at_long_wavelengths": 0.006, "birefringence_at_589_nm": 0.007, "abbe_number": 40, "onset_of_direct_absorption_at_1_per_μm_eV": 5.79, "onset_above_band_gap_eV": 0.34, "onset_of_direct_absorption_at_10_per_μm_eV": 5.88, "direct_absorption_at_589_nm_per_μm": 0, "efficiency_of_an_ideal_solar_cell_0.5_μm_thick_by_direct_absorption_percent": 0.0}, "ground_state": {"method": "r²SCAN", "program": "dft", "energy_above_hull_meV_per_atom": 3, "magnetic_order": "none"}, "notes_on_the_results": {"notes": ["Every transition is moved up by 0.74 eV, which makes the least direct gap 5.79 eV, as in HSE06. The band gap in HSE06 is 5.46 eV, and without phonons nothing is absorbed between the two.", "The transition across r²SCAN's least direct gap, at A, is allowed: its Kane energy 2|p|²/m is 1.97 eV, as a mean over polarisations (0.00 across c and 5.9 along c).", "The polarisations' onsets lie close together: their spread, from where one reaches 1 per μm to where all do, is 0.07 eV.", "Up to 13 eV, the mean ε₂, smoothed by 0.1 eV, has peaks of 3.0 at 6.8 eV, 2.3 at 9.0 eV and 2.9 at 12.6 eV.", "Spin–orbit coupling, which is left out, narrows the least direct gap by 0.99 eV, and may move the onsets by as much."]}, "run_times": {"this_property": ["HSE06 single point with band energies (15 atoms, 18 k-points, bands at 2 k-points): 15 s on 16 vCPUs (Intel Xeon).", "r²SCAN single point with independent-particle optics (15 atoms, 72 k-points, 121 bands, k·p interpolation between the k-points): 42 s on 4 vCPUs (Intel Xeon).", "r²SCAN single point with independent-particle optics (15 atoms, 72 k-points, 1 k-point for the optics, 34 empty bands): 20 s on 4 vCPUs (Intel Xeon).", "Together these used 8.1 vCPU-minutes."]}}